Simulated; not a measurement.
{"formula": "MgRh5", "space_group": "Cmmm", "property": "relaxed structure and formation energy", "method": {"name": "r²SCAN", "program": "dft", "known_error": "On alloys and other crystals with few anions or none in our tests, it missed measured formation enthalpies by 0.05 eV per atom and volumes by 1.5% on average. Its competing phases and elements may have used any of our builds. Put on one zero, their energies agreed within 0.13 meV per atom in nine of ten, but about one magnetic run in fifty ended in another state."}, "notes": ["A learned potential took the relaxation's first steps, and DFT finished it. No distortion of lower symmetry was looked for, except any that an order of spins or orbitals brings, so the crystal may be unstable against one.", "The hull is built from a list of measured and predicted phases of these elements, in the same method. Most of those were relaxed by a learned potential and then loosely by DFT, which in a few left the potential's cell as it was.", "In our tests the cohesive energies of 22 transition metals missed by 0.4 eV per atom on average, and a compound carries its elements' errors in proportion.", "The states at the Fermi level are averaged over about 0.1 eV.", "A label such as Rh1 counts that element's sites, in the structure's order.", "The formation energy is relative to hcp Mg and fcc Rh."], "structure": {"cell": {"a": 3.816, "b": 11.657, "c": 3.797}, "sites": [["Mg", "2a", 0, 0, 0], ["Rh", "2c", 0.5, 0, 0.5], ["Rh", "4i", 0, 0.3287, 0], ["Rh", "4j", 0, 0.1691, 0.5]], "relaxed_in": "r²SCAN", "before_relaxation": {"source": "a calculated one from the Alexandria database", "space_group": "Cmmm", "cell": {"a": 3.85, "b": 11.78, "c": 3.84}, "sites": [["Mg", "2a", 0, 0, 0], ["Rh", "2c", 0.5, 0, 0.5], ["Rh", "4i", 0, 0.3292, 0], ["Rh", "4j", 0, 0.1686, 0.5]]}}, "values": {"formation_energy_eV_per_atom": -0.125, "energy_above_hull_meV_per_atom": 64, "cohesive_energy_eV_per_atom": 4.94, "band_gap_eV": 0.0, "states_at_fermi_level_per_eV_per_atom": 1.23, "unenhanced_sommerfeld_coefficient_mJ_per_K2_per_mol_of_atoms": 2.89, "density_g_per_cm3": 10.6, "volume_Å3_per_atom": 14.08, "magnetic_order": "none", "dimensions_of_bonding": 3, "is_polar": false, "nearest_neighbours_Å": {"Rh–Rh": 2.65, "Mg–Rh": 2.69}, "neighbours": {"Mg": "12 Rh (4 at 2.69, 4 at 2.74 and 4 at 2.76 Å) [cuboctahedron]", "Rh1": "4 Mg at 2.69 Å and 8 Rh (4 at 2.74 and 4 at 2.76 Å) [cuboctahedron]", "Rh2": "10 Rh at 2.65 to 2.76 Å and 2 Mg at 2.76 Å [cuboctahedron]", "Rh3": "10 Rh at 2.66 to 2.74 Å and 2 Mg at 2.74 Å [cuboctahedron]"}, "shortest_distances_of_other_pairs_Å": {"Mg–Mg": 3.8}, "lowest_mixture_of_other_formulas": [{"formula": "MgRh7", "space_group": "Fm-3m", "share_of_atoms": 0.667, "formation_energy_eV_per_atom": -0.15, "structure_is_from": "Alexandria"}, {"formula": "MgRh3", "space_group": "Imm2", "share_of_atoms": 0.333, "formation_energy_eV_per_atom": -0.267, "structure_is_from": "the Materials Project"}], "energy_above_that_mixture_meV_per_atom": 64}, "notes_on_the_results": {"notes": ["Another structure of this formula, one from the Materials Project in space group Cm, lies 3 meV per atom above the crystal, which counts as a tie, and has nearly the same volume.", "No lower state came from starting with parallel or opposed spins. The first, coarse run had moments, which died in the relaxation."]}, "run_times": {"relaxation_and_ground_state": ["The learned potential PET-MAD, first guess at the structure, which DFT may not use (6 atoms): 5 s on 4 vCPUs (AMD EPYC).", "r²SCAN single point, 17 runs: from 8 s (6 atoms, 378 k-points, light settings) to 99 s (12 atoms, 200 k-points, spin-polarised, light settings) on 4 vCPUs (Intel Xeon), summing to 7.3 min.", "r²SCAN relaxation, 2 runs (6 atoms, 480 k-points, spin-polarised): 31 s (4 steps) and 39 s (5 steps) on 16 vCPUs (Intel Xeon).", "r²SCAN single point with band energies (6 atoms, 540 k-points, bands at 375 k-points): 6 s on 16 vCPUs (Intel Xeon).", "Together these used 50 vCPU-minutes."]}}